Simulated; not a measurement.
{"formula": "Sr4GeTeBr2", "space_group": "P2/m", "property": "spin–orbit splittings at the band edges", "method": {"name": "r²SCAN with spin–orbit coupling", "program": "dft", "known_error": "In our tests on 11 semiconductors with no atom heavier than tellurium, r²SCAN's split-off energies were typically 5% under the measured ones (in Carrier and Wei, arXiv:cond-mat/0403409), while its gaps are usually too narrow, and its spin splittings have had only one test against measurement (Sakano et al., arXiv:1205.3005)."}, "notes": ["The bands, and so the gap, were made self-consistent with spin–orbit coupling, with no atom moved.", "The crystal has an inversion, which with time reversal keeps every level twofold, so no band's spins are split."], "caution": "The crystal's structure or ground state is in some doubt; see the notes after the results.", "values": {"r²SCAN_gap_without_the_coupling_eV": 0.26, "r²SCAN_gap_with_the_coupling_eV": 0.25, "valence_top_at": "Γ", "conduction_bottom_at": "Γ", "valence_spin_splitting_meV": 0, "valence_spin_splitting_coefficient_α_eV_Å": 0, "conduction_spin_splitting_meV": 0, "conduction_spin_splitting_coefficient_α_eV_Å": 0}, "structure": {"cell": {"a": 7.811, "b": 4.662, "c": 8.161, "beta": 110.23}, "sites": [["Sr", "2m", 0.2263, 0, 0.7666], ["Sr", "2n", 0.2211, 0.5, 0.2223], ["Ge", "1a", 0, 0, 0], ["Te", "1f", 0, 0.5, 0.5], ["Br", "1e", 0.5, 0.5, 0], ["Br", "1g", 0.5, 0, 0.5]], "relaxed_in": "r²SCAN+rVV10", "starting_structure": "a calculated one from the Alexandria database"}, "ground_state": {"method": "r²SCAN+rVV10", "program": "dft", "energy_above_hull_meV_per_atom": 36, "magnetic_order": "none"}, "notes_on_the_results": {"notes": ["Without the coupling, neither edge is a threefold level that lies clear of the other bands, so no split-off energy is given.", "The remaining notes are on the crystal's structure and ground state.", "In r²SCAN+rVV10, a gap as narrow as this crystal's is often half the real one, or less."]}, "run_times": {"this_property": ["r²SCAN single point, 2 runs (8 atoms): 8 s (36 k-points) and 17 s (140 k-points) on 4 vCPUs (Intel Xeon).", "r²SCAN single point with band energies (8 atoms, 96 k-points, bands at 137 k-points): 5 s on 16 vCPUs (AMD EPYC).", "r²SCAN single point with band energies (8 atoms, 96 k-points, bands at 5 k-points): 10 s on 4 vCPUs (Intel Xeon).", "r²SCAN+SOC single point with band energies (8 atoms, 54 k-points, with a search for the band edges over many further k-points): 14 s on 16 vCPUs (Intel Xeon).", "Together these used 7.4 vCPU-minutes."]}}